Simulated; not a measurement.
{"formula": "NaNbO3", "space_group": "R3c", "property": "lattice thermal conductivity", "of": {"temperature_K": 300}, "method": {"name": "the phonons' Boltzmann equation with three-phonon, four-phonon and isotope scattering, and wave-like tunnelling between branches, on forces from r²SCAN", "program": "The DFT code, phono3py 4.13 and FourPhonon 1.3, with our own scripts for the force constants", "known_error": "In our test of r²SCAN near 300 K on 44 crystals that are bonded in three dimensions, it lay typically 13% above single crystals' measured values and 50% above polycrystals', and one in ten was off by a factor of 2."}, "notes": ["The conductivity is a mean over directions, for the perfect lattice as it is at 0 K, whether or not that survives to this temperature.", "The force constants were fitted to the forces in 142 randomly displaced supercells, with Born charges found by perturbation theory with r²SCAN.", "The strongest bonds set the cubic forces' share, which says little of a loosely held atom.", "The carriers' medians are weighted by the heat that each mode carries, and that of the free path needn't be the product of the other two. These medians follow whichever modes still carry the heat, so more scattering can raise them.", "Branches are counted from the lowest at each wavevector.", "The phonons' mesh has 1,089 wavevectors, and a listed mode's share of the heat is that of all its equivalent wavevectors together. The modes nearest Γ also stand for the longer waves that the mesh misses, so their shares, and those of the lowest frequencies, depend on the mesh.", "Tunnelling between branches is in the conductivity, and is left out of the shares of the heat and of the medians.", "Wavevectors q are in the reciprocal axes of the conventional cell.", "The remaining notes are on the crystal's structure and ground state.", "In a wide-gap oxide of Ti, V, Nb, Ta, Mo or W, the gap in r²SCAN is typically 0 to 15% below the measured edge of absorption, by our tests."], "values": {"conductivity_W_per_m_K": 3.8, "conductivity_by_axis_W_per_m_K": {"a": 3.8, "b": 3.8, "c": 3.9}, "isotopically_pure_conductivity_W_per_m_K": 3.8, "conductivity_in_100_nm_grains_W_per_m_K": 3.3, "frequency_below_which_heat_is_carried_in_100_nm_grains_cm-1": {"50%": 106, "90%": 347}, "percent_of_heat_by_the_lowest_three_branches_in_100_nm_grains": 60, "lattice_thermal_diffusivity_mm2_per_s": 1.4, "isochoric_heat_capacity_MJ_per_m3_K": 2.73, "heat_carriers": {"median_free_path_nm": 7.7, "median_speed_km_per_s": 3.1, "median_lifetime_ps": 2.6, "percent_of_heat_capacity_that_carries_half_the_heat": 2.1}, "frequency_below_which_heat_is_carried_cm-1": {"50%": 93, "90%": 326}, "percent_of_heat_by_frequency_cm-1": {"0 to 50": 20, "50 to 100": 34, "100 to 150": 17, "150 to 200": 9, "200 to 250": 5, "250 to 300": 4, "300 to 350": 4, "350 to 400": 3, "400 to 450": 1, "over 450": 4}, "percent_of_heat_by_branch": {"1": 23, "2": 23, "3": 19, "4": 3, "5": 2, "6": 2, "7 to 30": 28}, "modes_that_carry_the_most_heat": [{"branch": 3, "at": "q = (1/11, 0, 0)", "equivalent_wavevectors": 6, "frequency_cm-1": 46, "speed_km_per_s": 7.1, "lifetime_ps": 10, "percent_of_heat": 4.7}, {"branch": 3, "at": "q = (0, 0, 1/3)", "equivalent_wavevectors": 2, "frequency_cm-1": 56, "speed_km_per_s": 6.8, "lifetime_ps": 18, "percent_of_heat": 3.8}, {"branch": 1, "at": "q = (1/11, 0, 0)", "equivalent_wavevectors": 6, "frequency_cm-1": 23, "speed_km_per_s": 3.9, "lifetime_ps": 18, "percent_of_heat": 2.5}, {"branch": 2, "at": "q = (1/11, 0, 1/3)", "equivalent_wavevectors": 6, "frequency_cm-1": 40, "speed_km_per_s": 3.8, "lifetime_ps": 16, "percent_of_heat": 2.3}, {"branch": 2, "at": "q = (1/11, 0, 0)", "equivalent_wavevectors": 6, "frequency_cm-1": 28, "speed_km_per_s": 4.3, "lifetime_ps": 11, "percent_of_heat": 1.9}, {"branch": 3, "at": "q = (1/11, 0, 1/3)", "equivalent_wavevectors": 6, "frequency_cm-1": 71, "speed_km_per_s": 6.5, "lifetime_ps": 4.4, "percent_of_heat": 1.9}, {"branch": 3, "at": "q = (0, 1/11, 1/3)", "equivalent_wavevectors": 6, "frequency_cm-1": 72, "speed_km_per_s": 6.8, "lifetime_ps": 3.9, "percent_of_heat": 1.8}, {"branch": 1, "at": "q = (0, 1/11, 1/3)", "equivalent_wavevectors": 6, "frequency_cm-1": 37, "speed_km_per_s": 3.6, "lifetime_ps": 12, "percent_of_heat": 1.6}], "heat_capacity_weighted_anharmonic_linewidth_percent_of_frequency": 3.2, "cubic_forces_at_classical_thermal_displacements_percent_of_harmonic": 16, "four_phonon_percent_of_heat_carrying_phonons_scattering": 12, "tunnelling_percent_of_conductivity": 16}, "structure": {"cell": {"a": 5.488, "c": 13.77}, "sites": [["Na", "6a", 0, 0, 0], ["Nb", "6a", 0, 0, 0.2396], ["O", "18b", 0.0988, 0.3366, 0.3066]], "relaxed_in": "r²SCAN", "starting_structure": "a measured one from the Crystallography Open Database"}, "ground_state": {"method": "r²SCAN", "program": "dft", "energy_above_hull_meV_per_atom": 0, "magnetic_order": "none"}, "notes_on_the_results": {"notes": ["The conductivity would be 13% higher without four-phonon scattering, and unchanged in the relaxation-time approximation.", "Our own correction for the longest sound waves, which phono3py's mesh samples poorly, gives 9% of the conductivity.", "The grains' walls are taken to scatter every phonon. The conductivity in grains includes 0.60 W/(m K) of tunnelling, which was calculated again with the walls' scattering added to the modes' widths.", "Tunnelling isn't calculated again for the mean values without four-phonon scattering and with one isotope of each element, but is held at 0.59 W/(m K).", "By the fitted force constants, the lowest optical mode at Γ is 103 cm⁻¹, with 88% of its kinetic energy on O; and the lowest mode of the waves that double the cell, at q = (0, 1/2, 1), is 97 cm⁻¹, with 61% of its kinetic energy on Nb, 24% on O and 15% on Na. A mode can be low because its atoms are heavy, so these shares needn't show which atom is held most loosely.", "A separate calculation of its harmonic spectrum, by frozen waves, found no imaginary mode at its own wavevectors."]}, "run_times": {"this_property": ["Drawing of randomly displaced supercells: 2 s on 4 vCPUs (AMD EPYC).", "r²SCAN single point, 144 runs: from 9 s (30 atoms, 9 k-points) to 31 s (50 atoms, 9 k-points) on 4 vCPUs (AMD EPYC), summing to 45 min.", "r²SCAN single point, 2 runs (50 atoms, 12 k-points): 13 s each on 16 vCPUs (AMD EPYC).", "r²SCAN DFPT permittivity and Born charges with their ground state (10 atoms, 108 k-points, further k-points of its own for the field's response): 8 s on 16 vCPUs (AMD EPYC).", "phono3py and FourPhonon, phonon Boltzmann transport with three-phonon scattering and randomly sampled four-phonon processes, after a fit of force constants to given forces (10 atoms, 1,089 three-phonon q-points): 4.0 min on 16 vCPUs (AMD EPYC).", "Together these used 4.2 vCPU-hours."]}}